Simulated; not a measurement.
{"material": "Fdd2 PdF₄(010) on P2₁2₁2₁ BaGeO₃(001)", "family": "junctions of semiconductors and insulators", "design": {"substrate": "BaGeO3", "film": "PdF4", "fit": 1}, "method": "One abrupt interface between two stoichiometric slabs in vacuum, at 0 K, with the film strained to the substrate. Indices are on the axes of each space group's standard setting. Each crystal was relaxed beforehand in r²SCAN+rVV10 in VASP. The learned potential PET-MAD ranked its faces and endings, and with D3 chose the arrangement, and but for magnetic metals and some other magnets set the film's thinning and inner displacements and each slab's far face, which DFT holds as they are. r²SCAN+rVV10 in our DFT code (PAW, 480 eV, dipole correction) relaxed up to 6 Å on each side of the interface, and the same atoms of each slab alone, for up to three pairs of endings. The values are those of the pair with the highest work of separation less the cost of its two cuts, which is the potential's less what the bare slabs gain in DFT. Band edges are those of the unstrained bulk crystals in HSE06, plus any spin–orbit shift from r²SCAN in VASP, lined up by the atoms' potentials in each slab's middle, and followed to the interface along any field there.", "check_against_measurements": {"summary": "The valence offsets were compared with published measurements on 103 pairs, whatever face was measured, and the conduction offsets on 40, many of them derived from measured gaps. They were 0.91 and 0.93 eV off (root mean square). Half of the valence offsets were within 0.38 eV, but 19 missed by over 1 eV, and the worst by 3.9 eV. Sorted afterwards, those with a face that is said to be made neutral by a partly filled plane, or with a warning of a field, did no better than predicting no change, and those with a gap of over 6 eV were about 1.2 eV off. The work and the dipole are unchecked. About a fifth of the library was added after this comparison: most of its magnets, ordered alloys and semimetals, every crystal of over 24 atoms, and those with Pr, Nd or a noble gas.", "properties": {"valence offset": {"bar": "missed, with a mean error in a change of 0.92 eV, against a bar of 0.35 and 1.76 for predicting no change", "least_change_taken_as_resolved": "0.95 eV"}, "conduction offset": {"bar": "missed, with a mean error in a change of 0.70 eV, against a bar of 0.35 and 1.42 for predicting no change", "least_change_taken_as_resolved": "0.95 eV"}}}, "warnings": ["Nothing tests how far the two crystals would react in time, or whether this interface could be grown. Other faces, endings or oxygen contents can give very different values."], "caution": "Some of these results are doubtful; see the notes after them.", "substrate": {"formula": "BaGeO3", "space_group": "P2_12_12_1", "lattice_lengths_A": [4.594, 5.7, 12.793], "face": "(001)", "cells_in_the_ending": 1, "outer_planes_before_relaxing": "O, Ba at 0.5 Å, GeO at 1.2 Å, O at 1.6 Å", "on_the_relaxed_bare_face": "each element's outermost atom lies at a depth of 0.0 Å for O, 0.4 Å for Ba and 1.1 Å for Ge", "hse06_gap_eV": 5.51, "r2scan_rvv10_gap_without_spin_orbit_coupling_eV": 4.32, "spin_orbit_coupling_included": true, "bare_ionisation_energy_eV": 6.62, "bare_electron_affinity_eV": 1.11}, "film": {"formula": "PdF4", "space_group": "Fdd2", "lattice_lengths_A": [9.1, 9.437, 5.586], "face": "(010)", "cells_in_the_ending": 1, "outer_planes_before_relaxing": "F, F at 0.7 Å, Pd at 1.5 Å, F₂ at 2.4 Å (the cut goes through a plane of F₂, and leaves it partly filled, with F)", "on_the_relaxed_bare_face": "each element's outermost atom lies at a depth of 0.0 Å for F and 1.3 Å for Pd", "note": "The lattice lengths are the unstrained crystal's, and the bare levels the strained film's.", "hse06_gap_eV": 2.96, "r2scan_rvv10_gap_without_spin_orbit_coupling_eV": 1.27, "spin_orbit_coupling_included": true, "bare_ionisation_energy_eV": 12.15, "bare_electron_affinity_eV": 9.2}, "fit": "2 cells of PdF₄(010) on 2 of BaGeO₃(001), with [001] along [010], in 52.4 Å² and 160 atoms; the film is strained by +2.0% and +1.0% in the plane and −1.2% along its normal", "values": {"valence_offset_eV": -1.28, "conduction_offset_eV": -3.83, "work_of_separation_J_per_m2": 0.86, "shortest_distance_across_A": 2.44, "interface_dipole_eV": 4.26, "alignment": "staggered (type II), with the lower conduction edge in PdF₄ and the higher valence edge in BaGeO₃"}, "standard_errors": {}, "definitions": {"valence_offset_eV": "The film's valence edge less the substrate's.", "conduction_offset_eV": "The film's conduction edge less the substrate's.", "work_of_separation_J_per_m2": "The energy to part the interface into two relaxed slabs, with the film still strained.", "shortest_distance_across_A": "The shortest distance between an atom of the substrate and one of the film.", "interface_dipole_eV": "How far joining raises the film's levels against the substrate's, from where a common vacuum level puts them."}, "search": ["the learned potential PET-MAD, with D3's dispersion, relaxed 32 placings, and has a work of separation of 1.14 J/m² for this one", "BaGeO₃ ends, before relaxing and in one cell of its face, in O, Ba at 0.5 Å, GeO at 1.2 Å, O at 1.6 Å", "PdF₄ ends, before relaxing and in one cell of its face, in F, F at 0.7 Å, Pd at 1.5 Å, F₂ at 2.4 Å (the cut goes through a plane of F₂, and leaves it partly filled, with F)"], "other_endings": [], "bonding": "shortest distance across 2.44 Å (F–O, the film's atom first); contacts within 1.17 times their covalent radii and 0.7 Å of both atoms' shortest: F–Ba 9.5 per nm² at 2.63–3.06 Å", "structure": {"cell_A": [[0.0, 5.7, 0.0], [-9.187, 0.0, 0.0], [0.0, 0.0, 56.0]], "symbols": "O Ba O Ge O O Ge O Ba O O Ba O Ge O O Ge O Ba O O Ba O Ge O O Ge O Ba O O Ba O Ge O O Ge O Ba O O Ba O Ge O O Ge O Ba O O Ba O Ge O O Ge O Ba O F F Pd F F F F Pd F F F F Pd F F F F Pd F F F F Pd F F F F Pd F F F F Pd F F F F Pd F F F F Pd F F F F Pd F F F F Pd F F F F Pd F F F F Pd F F F F Pd F F F F Pd F F F F Pd F F F F Pd F F F F Pd F F F F Pd F F F F Pd F F", "substrate_atoms": 60, "positions_from_the_learned_potential_A": [[-3.52, 5.24, 6.66], [-1.29, 1.01, 7.07], [-3.52, 2.3, 7.59], [-3.81, 3.98, 7.78], [-1.01, 4.01, 8.12], [-3.31, 4.43, 9.48], [-1.53, 4.56, 9.75], [-1.24, 0.57, 9.83], [-3.6, 1.8, 10.55], [-1.19, 3.5, 11.05], [-3.42, 0.64, 12.92], [-1.04, 4.67, 13.4], [-3.4, 3.45, 14.06], [-3.11, 1.75, 14.2], [-1.32, 1.65, 14.52], [-3.62, 1.2, 15.85], [-0.81, 1.1, 16.16], [-1.1, 5.1, 16.31], [-3.34, 3.88, 16.97], [-1.13, 2.21, 17.44], [-3.53, 5.37, 19.3], [-1.32, 1.23, 19.9], [-3.53, 2.56, 19.56], [-3.86, 4.04, 20.35], [-0.98, 4.25, 20.73], [-3.33, 4.08, 22.05], [-1.61, 4.49, 22.4], [-1.49, 0.47, 22.71], [-3.57, 1.81, 23.99], [-1.13, 3.18, 23.39], [-8.11, 5.24, 6.66], [-5.88, 1.01, 7.07], [-8.11, 2.3, 7.59], [-8.4, 3.98, 7.78], [-5.61, 4.01, 8.12], [-7.91, 4.43, 9.48], [-6.13, 4.56, 9.75], [-5.83, 0.57, 9.83], [-8.19, 1.8, 10.55], [-5.78, 3.5, 11.05], [-8.02, 0.64, 12.92], [-5.63, 4.67, 13.4], [-7.99, 3.45, 14.06], [-7.7, 1.75, 14.2], [-5.92, 1.65, 14.52], [-8.21, 1.2, 15.85], [-5.4, 1.1, 16.16], [-5.69, 5.1, 16.31], [-7.93, 3.88, 16.97], [-5.72, 2.21, 17.44], [-8.04, 5.13, 19.21], [-5.87, 1.18, 19.87], [-8.12, 2.4, 20.53], [-8.38, 4.11, 20.56], [-5.62, 4.08, 20.71], [-7.81, 4.81, 22.11], [-6.03, 4.54, 22.42], [-5.48, 0.46, 22.64], [-8.16, 1.68, 23.55], [-5.9, 3.16, 23.42], [-3.93, 2.19, 49.34], [-1.73, 0.83, 48.74], [-2.91, 1.9, 47.82], [-3.98, 0.53, 47.22], [-4.02, 3.3, 46.89], [-1.71, 1.84, 46.24], [-6.33, 1.93, 46.37], [-5.3, 3.16, 45.45], [-4.3, 1.83, 44.64], [-8.87, 1.77, 44.51], [-1.99, 0.34, 43.99], [-1.99, 3.28, 43.99], [-2.97, 4.54, 43.08], [-3.92, 3.24, 42.17], [-3.95, 0.34, 42.17], [-6.25, 1.77, 41.66], [-1.63, 1.82, 41.66], [-0.67, 3.12, 40.75], [-8.94, 1.82, 39.82], [-4.29, 1.77, 39.85], [-1.98, 3.19, 39.32], [-2.06, 0.39, 39.36], [-2.97, 1.69, 38.42], [-3.92, 0.39, 37.51], [-3.95, 3.19, 37.51], [-1.66, 1.77, 37.0], [-6.22, 1.82, 37.0], [-5.27, 3.12, 36.09], [-4.35, 1.82, 35.16], [-8.88, 1.77, 35.18], [-1.98, 0.34, 34.66], [-2.06, 3.24, 34.7], [-2.97, 4.54, 33.76], [-3.92, 3.24, 32.85], [-3.95, 0.34, 32.85], [-6.25, 1.77, 32.33], [-1.63, 1.82, 32.34], [-0.67, 3.12, 31.43], [-8.86, 1.84, 30.55], [-4.25, 1.76, 30.51], [-1.95, 3.13, 29.93], [-2.1, 0.32, 29.56], [-3.05, 1.79, 28.97], [-4.33, 0.65, 27.97], [-4.08, 3.45, 28.49], [-1.9, 1.88, 27.37], [-4.78, 3.01, 26.02], [-4.51, 4.61, 26.96], [-2.75, 4.66, 26.34], [-0.18, 3.05, 25.68], [-8.52, 5.04, 49.34], [-6.33, 3.68, 48.74], [-7.5, 4.75, 47.82], [-8.57, 3.38, 47.22], [-8.61, 0.45, 46.89], [-6.3, 4.68, 46.24], [-1.74, 4.78, 46.37], [-0.71, 0.31, 45.45], [-8.89, 4.68, 44.64], [-4.28, 4.62, 44.51], [-6.58, 3.19, 43.99], [-6.58, 0.43, 43.99], [-7.56, 1.69, 43.08], [-8.52, 0.39, 42.17], [-8.55, 3.19, 42.17], [-1.66, 4.62, 41.66], [-6.22, 4.67, 41.66], [-5.27, 0.27, 40.75], [-4.35, 4.67, 39.82], [-8.88, 4.62, 39.85], [-6.58, 0.34, 39.32], [-6.66, 3.24, 39.36], [-7.56, 4.54, 38.42], [-8.52, 3.24, 37.51], [-8.55, 0.34, 37.51], [-6.25, 4.62, 37.0], [-1.63, 4.67, 37.0], [-0.67, 0.27, 36.09], [-8.94, 4.67, 35.16], [-4.29, 4.62, 35.18], [-6.58, 3.19, 34.66], [-6.66, 0.39, 34.7], [-7.56, 1.69, 33.76], [-8.52, 0.39, 32.85], [-8.55, 3.19, 32.85], [-1.66, 4.62, 32.33], [-6.22, 4.67, 32.34], [-5.27, 0.27, 31.43], [-4.25, 4.72, 30.55], [-8.82, 4.62, 30.57], [-6.53, 0.29, 29.91], [-6.57, 3.23, 29.74], [-7.61, 4.58, 29.04], [-8.86, 3.28, 28.26], [-8.86, 0.32, 28.37], [-6.49, 4.61, 27.43], [-0.28, 0.43, 25.7], [-9.08, 1.74, 27.0], [-7.3, 1.66, 26.45], [-4.98, 5.68, 25.46]], "relaxed_positions_A": [[-3.52, 5.24, 6.66], [-1.29, 1.01, 7.07], [-3.52, 2.3, 7.59], [-3.81, 3.98, 7.78], [-1.01, 4.01, 8.12], [-3.31, 4.43, 9.48], [-1.53, 4.56, 9.75], [-1.24, 0.57, 9.83], [-3.6, 1.8, 10.55], [-1.19, 3.5, 11.05], [-3.42, 0.64, 12.92], [-1.04, 4.67, 13.4], [-3.4, 3.45, 14.06], [-3.11, 1.75, 14.2], [-1.32, 1.65, 14.52], [-3.62, 1.2, 15.85], [-0.81, 1.1, 16.16], [-1.1, 5.1, 16.31], [-3.34, 3.88, 16.97], [-1.13, 2.21, 17.44], [-3.53, 5.38, 19.36], [-1.3, 1.22, 19.86], [-3.53, 2.55, 19.63], [-3.87, 4.04, 20.4], [-1.0, 4.24, 20.75], [-3.34, 4.1, 22.1], [-1.62, 4.52, 22.43], [-1.48, 0.5, 22.74], [-3.57, 1.82, 23.97], [-1.15, 3.21, 23.43], [-8.11, 5.24, 6.66], [-5.88, 1.01, 7.07], [-8.11, 2.3, 7.59], [-8.4, 3.98, 7.78], [-5.61, 4.01, 8.12], [-7.91, 4.43, 9.48], [-6.13, 4.56, 9.75], [-5.83, 0.57, 9.83], [-8.19, 1.8, 10.55], [-5.78, 3.5, 11.05], [-8.02, 0.64, 12.92], [-5.63, 4.67, 13.4], [-7.99, 3.45, 14.06], [-7.7, 1.75, 14.2], [-5.92, 1.65, 14.52], [-8.21, 1.2, 15.85], [-5.4, 1.1, 16.16], [-5.69, 5.1, 16.31], [-7.93, 3.88, 16.97], [-5.72, 2.21, 17.44], [-8.05, 5.14, 19.25], [-5.89, 1.18, 19.84], [-8.12, 2.4, 20.59], [-8.39, 4.1, 20.59], [-5.64, 4.08, 20.74], [-7.83, 4.81, 22.15], [-6.05, 4.55, 22.45], [-5.51, 0.47, 22.69], [-8.18, 1.67, 23.53], [-5.89, 3.18, 23.46], [-3.92, 2.2, 49.33], [-1.73, 0.84, 48.73], [-2.9, 1.91, 47.82], [-3.97, 0.55, 47.21], [-4.01, 3.31, 46.89], [-1.7, 1.85, 46.24], [-6.33, 1.94, 46.36], [-5.29, 3.17, 45.44], [-4.29, 1.84, 44.64], [-8.87, 1.78, 44.5], [-1.98, 0.36, 43.98], [-1.98, 3.29, 43.98], [-2.96, 4.55, 43.08], [-3.91, 3.25, 42.16], [-3.95, 0.36, 42.17], [-6.25, 1.78, 41.65], [-1.62, 1.83, 41.65], [-0.67, 3.13, 40.74], [-8.93, 1.83, 39.81], [-4.28, 1.79, 39.84], [-1.98, 3.21, 39.32], [-2.06, 0.4, 39.36], [-2.96, 1.7, 38.42], [-3.91, 0.4, 37.5], [-3.95, 3.21, 37.51], [-1.65, 1.78, 36.99], [-6.21, 1.83, 36.99], [-5.26, 3.13, 36.08], [-4.34, 1.83, 35.15], [-8.87, 1.79, 35.18], [-1.98, 0.36, 34.66], [-2.06, 3.25, 34.7], [-2.96, 4.55, 33.76], [-3.91, 3.25, 32.84], [-3.95, 0.36, 32.85], [-6.25, 1.78, 32.33], [-1.62, 1.83, 32.33], [-0.67, 3.13, 31.42], [-8.87, 1.85, 30.53], [-4.27, 1.76, 30.51], [-1.93, 3.16, 29.95], [-2.1, 0.33, 29.54], [-3.05, 1.8, 28.95], [-4.35, 0.62, 27.94], [-4.07, 3.46, 28.49], [-1.87, 1.88, 27.35], [-4.73, 2.97, 26.03], [-4.51, 4.6, 26.96], [-2.74, 4.65, 26.37], [-0.17, 3.02, 25.66], [-8.51, 5.05, 49.33], [-6.32, 3.69, 48.73], [-7.5, 4.76, 47.82], [-8.57, 3.4, 47.21], [-8.61, 0.46, 46.89], [-6.3, 4.7, 46.24], [-1.73, 4.79, 46.36], [-0.7, 0.32, 45.44], [-8.89, 4.69, 44.64], [-4.27, 4.63, 44.5], [-6.57, 3.21, 43.98], [-6.57, 0.44, 43.98], [-7.56, 1.7, 43.08], [-8.51, 0.4, 42.16], [-8.54, 3.21, 42.17], [-1.65, 4.63, 41.65], [-6.21, 4.68, 41.65], [-5.26, 0.28, 40.74], [-4.34, 4.68, 39.81], [-8.87, 4.64, 39.84], [-6.57, 0.36, 39.32], [-6.65, 3.25, 39.36], [-7.56, 4.55, 38.42], [-8.51, 3.25, 37.5], [-8.54, 0.36, 37.51], [-6.25, 4.63, 36.99], [-1.62, 4.68, 36.99], [-0.67, 0.28, 36.08], [-8.93, 4.68, 35.15], [-4.28, 4.64, 35.18], [-6.57, 3.21, 34.66], [-6.65, 0.4, 34.7], [-7.56, 1.7, 33.76], [-8.51, 0.4, 32.84], [-8.54, 3.21, 32.85], [-1.65, 4.63, 32.33], [-6.21, 4.68, 32.33], [-5.26, 0.28, 31.42], [-4.26, 4.73, 30.53], [-8.82, 4.62, 30.57], [-6.53, 0.32, 29.92], [-6.57, 3.23, 29.73], [-7.61, 4.59, 29.03], [-8.86, 3.28, 28.23], [-8.83, 0.33, 28.37], [-6.48, 4.61, 27.41], [-0.24, 0.42, 25.69], [-9.07, 1.74, 26.99], [-7.28, 1.68, 26.46], [-4.96, 5.64, 25.44]], "largest_force_eV_per_A": 0.027}, "notes_on_the_results": {"warnings": ["The slab of BaGeO₃ carries a field, by which its levels are put 0.24 eV higher at the interface than in its middle. The values are less sure for that.", "Alone, the slab of PdF₄ has states deep in its gap, as a face that isn't fully reconstructed does. Its bare levels, the dipole and the work may therefore be far from a real surface's, and so may the line-up where the crystals hardly bond.", "The joined cell has next to no gap in r²SCAN, so the offsets depend on how the states there are filled.", "The joined cell has rearranged, moving an atom of F in PdF₄ by 3.3 Å, and another search could end elsewhere.", "Alone, the slab of PdF₄ has rearranged, moving an atom of F by 1.8 Å, much as in the joined cell. Its bare levels are that slab's, and the work is measured against it.", "The calculated cell of PdF₄ differs in shape from its measured one by over 5%, so the fit and the strains may not be the real crystal's.", "In the joined cell, through much of the slab of PdF₄, some distances between neighbours have changed by about 0.3 Å beyond any strain, so it may no longer have the structure that is named."]}, "run_times": ["structure search with the learned potential PET-MAD and D3 (160 atoms): 571 s on 16 vCPUs (AMD EPYC).", "r²SCAN+rVV10 potentials and edges of a bulk crystal in our DFT code, 2 runs (10 to 20 atoms): 9 to 19 s each on 16 vCPUs (AMD EPYC).", "HSE06 band edges of a bulk crystal in our DFT code (20 atoms): 12 s on 60 vCPUs (AMD EPYC).", "HSE06 band edges of a bulk crystal in our DFT code (10 atoms): 19 s on 16 vCPUs (Intel Xeon).", "r²SCAN+rVV10 relaxation of a slab in our DFT code, 3 runs (60 to 160 atoms): 67 to 871 s each on 16 vCPUs (Intel Xeon).", "r²SCAN+rVV10 single point of a slab in our DFT code, 3 runs (60 to 160 atoms): 28 to 300 s each on 16 vCPUs (Intel Xeon)."]}